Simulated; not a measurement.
{"formula": "Cs2Dy2NpS6", "space_group": "C2/m", "property": "Bader charges", "method": {"name": "r²SCAN+rVV10, with Bader's analysis of the density", "program": "our DFT code", "known_error": "In our tests on ten compounds of lanthanides with 4f in the core, our DFT code's charge on the lanthanide was 0.03 to 0.08 e higher than VASP's, and no other element's differed by more."}, "notes": ["A Bader charge is not an oxidation state: in a salt it's usually smaller, and in an alloy it also counts how the atoms share the space.", "Our own script averages the atoms' charges, and gives any maximum of the density on a bond between two like atoms of a non-metal or metalloid to those atoms.", "The values leave out spin–orbit coupling.", "The remaining notes are on the crystal's structure and ground state.", "Dy is calculated as trivalent, with its 4f electrons held in the core, so their moment and levels are left out. Its PAW file is pslibrary's, regenerated with an added f projector that was set by agreement with VASP.", "A partly filled 5f shell has several states in r²SCAN, and a calculation can end in one that is up to 0.1 eV per atom above the lowest, with another gap and another ranking of the magnetic orders.", "The ground state's moments on neptunium are the spins alone, without the orbital moments that spin–orbit coupling brings. The real moments on neptunium, and their order, may be quite different, or they may vanish.", "r²SCAN puts the filled 5f levels of neptunium too high and the empty ones too low, so the real gap may be much wider than r²SCAN's.", "With spin–orbit coupling a gap in r²SCAN+rVV10 is usually too narrow, so it needn't be nearer the real one than the gap without.", "The ground state's values with spin–orbit coupling are our DFT code's without it, plus the changes that VASP finds in r²SCAN, since our DFT code can't add it with our PAW files that hold 4f electrons in the core.", "r²SCAN+rVV10 can choose the wrong magnetic order, or give one to a crystal that really has none."], "caution": "The crystal's structure or ground state is in some doubt; see the notes after the results.", "structure": {"cell": {"a": 6.935, "b": 12.01, "c": 8.503, "beta": 106.14}, "sites": [["Cs", "4g", 0, 0.1686, 0], ["Dy", "4h", 0, 0.3335, 0.5], ["Np", "2c", 0, 0, 0.5], ["S", "4i", 0.2676, 0, 0.3216], ["S", "8j", 0.225, 0.1648, 0.6786]], "relaxed_in": "r²SCAN+rVV10", "starting_structure": "a calculated one from the Alexandria database"}, "values": {"mean_charges_e": {"Cs": 0.82, "Dy": 1.96, "Np": 2.05, "S": -1.27}, "mean_basin_volumes_Å3": {"Cs": 37.3, "Dy": 15.8, "Np": 19.1, "S": 32.9}}, "ground_state": {"method": "r²SCAN+rVV10", "program": "our DFT code", "energy_above_hull_meV_per_atom": 0, "magnetic_order_without_4f_moments": "antiferromagnetic", "kind_of_order_is_decided_in_this_method": false}, "notes_on_the_results": {"notes": ["The basins leave out 5% of the cell, where the density is under 0.001 electrons per bohr³.", "The remaining notes are on the crystal's structure and ground state.", "The magnetic order is undecided, since the lowest states are too close to rank with confidence.", "The gap depends on the order: in r²SCAN+rVV10 and on the same k-points, another state, with a net moment of 3.0 μB per formula unit, has a gap that is 0.10 eV narrower.", "The ground state's band edges weren't searched for again with spin–orbit coupling, so its gap with that may be too wide."]}, "run_times": {"this_property": ["Our DFT code, r²SCAN+rVV10 single point with Bader charges (22 atoms, 64 k-points, spin-polarised): 4.3 min on 16 vCPUs (Intel Xeon)."]}}